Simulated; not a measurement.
{"property": "adsorption energy", "adsorbate": "acetone", "adsorbate_name": "acetone", "adsorbate_formula": "C3H6O", "surface": "Mo(110), with half a layer of O in threefold hollows (2×1)", "series": ["Adsorption of aldehydes and ketones on Mo(110), with half a layer of O in threefold hollows (2×1), changing the groups on the carbonyl", "Adsorption of acetone on metals with adsorbed O, changing the metal, with its usual cover of O", "Adsorption of acetone on the metals, nitrides and oxides that meet in selective deposition, changing the surface"], "definition": "The energy of the slab with one adsorbate, less those of the relaxed clean slab and the free adsorbate, so that a negative one means binding. It has no zero-point, thermal or spin–orbit term.", "method": "Plane-wave PAW DFT, with a dipole correction and Gaussian smearing of 0.2 eV, extrapolated to none. r²SCAN+rVV10 relaxed the slabs at a cutoff of 570 eV with a Γ-centred 3×3 mesh. rev-vdW-DF2 and vdW-DF2 each relaxed the lowest structure and its references again, with no search of its own (so a looser form may be lower in it) and with the slab scaled to its own lattice, at 510 eV (570 for vdW-DF2). The free adsorbate is in a box, at Γ with 0.01 eV of smearing, relaxed from a conformer that the learned potential OrbMol chose. The DFT code's cutoffs are the middle of a smooth edge, and its single points have its search for lower electronic states. The slab's runs have no spin.", "slab": "The slab was cut from the bulk crystal, with 4 atomic layers. The lowest 2 are held at the bulk's places. Its cell has 64 Mo and 8 O, and one adsorbate on one side, which is 0.89 per nm².", "search": "The learned potential PET-MAD with D3 and another learned potential proposed poses from 240 starts and 48 further moves. DFT took a few steps in 10 trials, and went on to relax 5. The search was for the whole molecule, and didn't look for its reactions, whose products may lie much lower. Starts were put in contact, so a barrier may lie between the gas and a structure here.", "known_errors": "This sort of face wasn't checked against measurements. On others r²SCAN+rVV10 mostly bound small adsorbates too strongly, with mean errors of 23% for atoms, radicals and CO on bare metals, 31% for other molecules there and 41% on bare conducting compounds. Against the RPA on its own structures, on Cu, Ru, Mo and TiN, r²SCAN+rVV10 bound molecules more strongly by 0.42 eV on average (44%, in 38 cases), and atoms and radicals by 0.45 eV (12%, in 17). rev-vdW-DF2 did so by 21% and 13%. In 70 random cases, two searches that were at least as thorough as this one differed by over 0.05 eV in five (by up to 1.2 eV, or about 50%), and in a sixth only one of them found a minimum with the molecule whole. So a lower structure is missed in a few per cent or more. In 25 cases, 1.3 to 2 times the area moved the energy by 0.02 eV on average (1%), and 0.19 at most. On ten metallic faces two more held layers moved CO's and O's energies by 0.06 eV on average (2%), and by 0.13 at most.", "notes": ["The pattern of O is borrowed from W(110)."], "adsorption_energy_eV": {"r²SCAN+rVV10": -1.33, "rev-vdW-DF2": -1.18, "vdW-DF2": -0.91}, "agreement": "The 3 functionals agree on the sign. They span 0.42 eV, or 32% of r²SCAN+rVV10's value.", "log10_of_the_desorption_rate_per_s": {"about": "Only an estimate, which takes the binding energy for the barrier. Its prefactor of 1e16 per second is assumed, and could be off by two or three powers of ten. Each 0.1 eV of error in the energy is about another, and r²SCAN+rVV10 mostly binds too strongly, so the true rate is probably higher, and may lie outside the range. A reaction may come first.", "150 °C": {"r²SCAN+rVV10": 0, "range_over_the_functionals": [0, 5]}, "300 °C": {"r²SCAN+rVV10": 4, "range_over_the_functionals": [4, 8]}}, "in_r²SCAN+rVV10": {"geometry": {"about": "A bond here is a distance within 0.4 Å of the sum of two covalent radii, or 0.3 Å with H.", "binding": "Its O is bonded to 2 Mo of the surface.", "bonds_to_the_surface": {"adsorbate O (which had bonds to 1 C) to surface Mo (which had 1 O among its neighbours)": {"ang": [2.19], "bond_index_ICOBI": [0.26]}, "adsorbate O (which had bonds to 1 C) to surface Mo (which had 2 O among its neighbours)": {"ang": [2.26], "bond_index_ICOBI": [0.21]}}, "height_of_its_lowest_O_over_the_outermost_O_ang": 0.68, "its_most_changed_bonds_free_and_adsorbed_ang": {"C–O": [[1.21, 1.253]], "C–C": [[1.509, 1.478], [1.509, 1.481]]}, "largest_move_in_the_slab_but_for_H_ang": {"Mo": 0.09}, "shortest_distance_to_its_periodic_images_ang": 6.94}, "parts_of_the_energy_eV": {"straining_the_slab": 0.11, "straining_the_adsorbate": 0.14, "joining_the_two_in_those_shapes": -1.58}, "rVV10's_term_within_the_whole_eV": -0.38, "bader_charges_e": {"net_on_the_adsorbate's_atoms": 0.0, "at_its_closest_bonds_before_and_after": {"surface Mo (which had 1 O among its neighbours)": [0.37, 0.56], "adsorbate O (which had bonds to 1 C)": [-1.19, -1.25], "surface Mo (which had 2 O among its neighbours)": [0.62, 0.76]}}, "dipole_of_the_free_adsorbate_debye": 3.07, "work_function_clean_and_covered_eV": [5.17, 3.73], "d_band_centre_of_the_clean_site_from_the_fermi_level_eV": {"Mo": -0.37}, "other_relaxed_structures": [{"binding": "Its O is bonded to 2 Mo of the surface; 1 of its C is bonded to 1 O of the surface.", "closest_bonds": ["adsorbate O (which had bonds to 1 C) to surface Mo (which had 1 O among its neighbours), 2.15 Å", "adsorbate O (which had bonds to 1 C) to surface Mo (which had 1 O among its neighbours), 2.19 Å"], "energy_from_the_same_zero_eV": -1.0}], "structure": {"about": "In Å, from the slab's nearest atom, with z along the outward normal.", "cell_ang": [[10.891, 0.0, 0.0], [-3.63, 10.268, 0.0], [0.0, 0.0, 29.0]], "adsorbate": ["C -2.44 -0.08 3.83", "C -1.19 -0.06 3.05", "C 0.13 -0.27 3.70", "O -1.22 0.12 1.81", "H -2.60 -1.10 4.20", "H -2.34 0.56 4.71", "H -3.29 0.22 3.21", "H 0.69 0.67 3.67", "H 0.73 -0.98 3.13", "H 0.02 -0.59 4.74"], "nearest_atoms_of_the_slab": ["Mo 0.00 0.00 0.00", "Mo -2.62 -0.03 0.03", "O -4.07 0.90 1.14", "O 1.46 0.90 1.15", "O 2.31 -1.69 1.14", "O -3.15 -1.73 1.13", "Mo -0.93 2.67 -0.11", "Mo -1.73 -2.64 -0.02", "Mo 0.88 -2.50 -0.07", "O 0.50 3.44 1.12", "Mo -3.54 2.52 -0.01", "Mo 2.83 -0.05 0.00"]}}, "as_the_other_functionals_relaxed_it": {"rev-vdW-DF2": {"lattice_longer_by_percent": 0.1, "bond_from_its_O_to_Mo_ang": 2.18}, "vdW-DF2": {"lattice_longer_by_percent": 2.7, "bond_from_its_O_to_Mo_ang": 2.27}}, "orbital_levels_from_the_vacuum_eV": {"about": "An empty level within 1.2 eV of the vacuum is left out.", "r²SCAN+rVV10": {"free_adsorbate": {"highest_filled": -5.9, "lowest_empty": -1.28}}}, "runs_below": "They are those on the slab with its adsorbate, and any that ran out of memory. The references' had like inputs, and are left out with their warnings. The first steps were stopped after six on purpose, which the DFT code can call a failure.", "run_times": ["relaxations with a learned potential, and not DFT (82 atoms): 36 s on one shared H100.", "search for poses with the learned potential PET-MAD-S 1.6.0 and D3 (82 atoms): 969 s on 16 vCPUs (AMD EPYC).", "r²SCAN+rVV10 first steps from several poses in the DFT code, 3 runs (82 atoms): 1,116 to 2,281 s each on 8 vCPUs (AMD EPYC).", "r²SCAN+rVV10 relaxation, 5 runs (82 atoms): 589 to 1,424 s each on 8 vCPUs (AMD EPYC).", "r²SCAN+rVV10 single point, 2 runs (82 atoms): 293 to 444 s each on 16 vCPUs (AMD EPYC).", "run in the DFT code that needed more memory, 2 runs: 240 to 353 s each on 8 vCPUs (AMD EPYC).", "rev-vdW-DF2 relaxation (82 atoms): 822 s on 8 vCPUs (AMD EPYC).", "rev-vdW-DF2 single point (82 atoms): 79 s on 16 vCPUs (AMD EPYC).", "vdW-DF2 relaxation (82 atoms): 706 s on 16 vCPUs (AMD EPYC).", "vdW-DF2 single point (82 atoms): 91 s on 16 vCPUs (AMD EPYC)."]}